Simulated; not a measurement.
{"step": "RuO(acac)* → RuO* + acac*", "abbreviations": {"acac": "acetylacetonate, C5H7O2"}, "face": "Ru(10-15)", "about": "Part of a network of reactions for the thermal atomic layer deposition of Ru on itself. The slab was cut from the crystal at rev-vdW-DF2's lattice (a = 2.711, c = 4.276 Å), and is 7.2 Å thick, with its lowest 50% of atoms held. It has narrow (0001) terraces, between steps of both close-packed sorts. In rev-vdW-DF2's tests of this slab with Cl, CO and an adatom, a finer k-mesh than the energies' moved an energy of adsorption by up to 0.01 eV (0.6%), a wider cell (where the site was the same) by 0.01 eV (0.6%), and more held layers by 0.13 eV (7.0%), where the percentages are of those energies' mean size.", "method": "Plane-wave PAW DFT in our DFT code. rev-vdW-DF2 made the structures and vibrations, from starts that learned potentials proposed, and r²SCAN+rVV10, optB88-vdW and RPBE are single points on those structures. optB88-vdW is close kin to rev-vdW-DF2, so their agreement shows little, and RPBE has no dispersion, so it binds large fragments too weakly. A star marks what is adsorbed. Each fragment is alone in its cell on a clean face, where a film that grows is crowded and rough. Energies are electronic, with no zero-point energy unless they say so. The slab is Ru80, with its lowest 40 atoms held, in a cell of 1.35 nm² by 25 Å, with a dipole correction. Its k-mesh is 2×2 shifted for structures and 3×3 for energies, which are extrapolated from a Gaussian smearing of 0.2 eV. Each energy had a search for lower electronic states. rev-vdW-DF2's also tested for a magnet, and the other methods have spin only where it found one. Wavenumbers are with the slab held still, so by the reduced mass the stretch of a bond to one of its atoms is too low, by up to about half where that atom is much the lighter. Reactants and products are each at their lowest found, and apart, from runs that aren't among those timed here. Atoms count as bonded within 1.22 times the sum of their covalent radii plus 0.1 Å, and hollows of different stacking aren't told apart.", "search": "The learned potential PET-MAD began 32 scans, and refined the lowest, which it also tried at 24 other places. Another learned potential climbed from 32 copies of the lowest tops. DFT tried 3 of the lowest paths, and a lower one may exist. Moves between sites and conformers are taken to be faster than the step. One calculator jumped between all these structures, which is the likely cause of any warning on its trajectory's energy.", "known_errors": ["Against 15 barriers of small molecules on Ru, Rh, Ir and NiAl, derived from measurements (three are those of functionals that match molecular beams, one of them RPBE), the mean absolute error was 0.41 eV (46% of the mean size) in rev-vdW-DF2, 0.50 (55%) in r²SCAN+rVV10, 0.35 (39%) in optB88-vdW and 0.16 (18%) in RPBE. On average rev-vdW-DF2 put the 7 from the gas 0.56 eV (77%) too low, the 5 splittings on the surface 0.29 eV (31%) too low and the 3 recombinations 0.28 eV (22%) too high. In rev-vdW-DF2, 29 differences between them of over 0.2 eV (0.87 on average) were 58% off, and 86% had the right sign. So rev-vdW-DF2 missed our pass mark (0.2 eV and 25%, with differences under 50% off and 85% right in sign). RPBE met it. Trends between faces are barely tested. No measured case had a halogen, a precursor or a large ligand, or was on Mo or a silicide.", "In all 26 whole reactions that were checked against tabulated enthalpies (of metal halides, carbonyls and RuO₄), all four methods put the way from the gaseous precursor to the film too far uphill, by a mean 1.6 to 1.9 eV a molecule (47% to 57% of the mean size). Their spread doesn't show this error, and how it's shared among the steps is unknown.", "A random 162 steps were searched again on PET-MAD alone, about three times as hard and from another seed. In rev-vdW-DF2 its top was over 0.1 eV lower (about 14% of a typical barrier) in 24, and that much higher in 11. Only 10 of the lower ones were converged saddles that lead to the products, and those were at most 0.5 eV lower.", "As a test of the program alone, VASP made r²SCAN+rVV10 single points on the same structures for 1099 steps of smaller fragments without spin. Its barriers differed from our DFT code's by a mean 0.004 eV (0.6% of their mean size), and by at most 0.03."], "outcome": "The top is a saddle that was converged on DFT's forces, with a negative curvature along its mode. DFT relaxations from its two sides gave the structures before and after it. Those could stop at 0.05 eV/Å, so either may be a shelf and no true minimum.", "top_above_the_reactants_eV": {"rev-vdW-DF2": 1.16, "r²SCAN+rVV10": 1.24, "optB88-vdW": 1.07, "RPBE": 0.96, "range": "0.28 eV, 25% of their mean size (0.17 eV without RPBE)"}, "reaction_energy_eV": {"rev-vdW-DF2": -0.18, "r²SCAN+rVV10": -0.17, "optB88-vdW": -0.17, "RPBE": -0.36, "range": "0.19 eV, 86% of their mean size (0.01 eV without RPBE)", "signs": "agree"}, "rates": {"about": "By transition-state theory, at kT/h over the highest in free energy of the top and the two sides, with no tunnelling, diffusion or count of equivalent paths. Where two fragments meet, a constant is per site, and is to be multiplied by both coverages. The adsorbate's atoms vibrate harmonically on a rigid slab, with imaginary modes and those under 50 cm⁻¹ raised to that, which understates the entropy of what is loosely bound.", "°C": [200, 300, 400], "forward": {"rev-vdW-DF2_zero_point_change_to_the_top_eV": -0.06, "rev-vdW-DF2_prefactor_over_the_top_at_300_°C_per_s": "5.4e+13", "log10_rate_constant_per_s": {"rev-vdW-DF2": [1.9, 4.0, 5.5], "r²SCAN+rVV10": [1.0, 3.3, 4.9], "optB88-vdW": [2.9, 4.8, 6.2], "RPBE": [4.0, 5.8, 7.0], "range": [3.0, 2.5, 2.1], "range_without_RPBE": [1.9, 1.5, 1.3]}}, "backward": {"rev-vdW-DF2_zero_point_change_to_the_top_eV": -0.05, "rev-vdW-DF2_prefactor_over_the_top_at_300_°C_per_s": "5.1e+13", "log10_rate_constant_per_s": {"rev-vdW-DF2": [0.0, 2.4, 4.2], "r²SCAN+rVV10": [-0.8, 1.8, 3.6], "optB88-vdW": [1.0, 3.3, 4.9], "RPBE": [0.2, 2.6, 4.3], "range": [1.8, 1.5, 1.3], "range_without_RPBE": [1.8, 1.5, 1.3]}}}, "in_rev-vdW-DF2": {"apart": {"RuO(acac)*": "Ru to 5 Ru; O to 1 Ru (×2); C to 1 Ru (×2); O to 2 Ru", "RuO*": "Ru to 5 Ru; O to 2 Ru", "acac*": "O to 1 Ru (×2); C to 1 Ru (×2)"}, "along_the_path": {"before": {"eV_against_the_top_on_the_structures_mesh": -0.92, "parting_Ru1–O7_Å": 2.05, "bonded": "Ru to 5 Ru; C to 1 Ru (×2); O to 1 Ru; O to 2 Ru"}, "top": {"eV_against_the_top_on_the_structures_mesh": 0.0, "parting_Ru1–O7_Å": 3.6, "bonded": "Ru to 5 Ru; C to 1 Ru (×2); O to 1 Ru; O to 2 Ru"}, "after": {"eV_against_the_top_on_the_structures_mesh": -0.21, "parting_Ru1–O7_Å": 3.96, "bonded": "Ru to 5 Ru; C to 1 Ru (×2); O to 1 Ru (×2); O to 2 Ru"}}, "at_the_top": {"bonds_to_the_slab_Å": {"Ru1–Ru(s)": [2.45, 2.46, 2.53, 2.86, 2.87], "C6–Ru(s)": [2.43], "C8–Ru(s)": [2.23], "O15–Ru(s)": [2.04], "O16–Ru(s)": [1.99, 2.0]}, "own_bonds_Å": {"C2–C6": 1.52, "C6–O7": 1.25, "C6–C8": 1.48, "C8–C10": 1.44, "C10–C11": 1.49, "C10–O15": 1.29, "Ru1–O16": 2.0}, "bader_charge_e": -1.17, "bader_charges_e": {"Ru1": 0.29, "C2": -0.02, "C6": 0.86, "O7": -1.09, "C8": -0.19, "C10": 0.77, "C11": -0.01, "O15": -1.09, "O16": -0.9}, "work_function_eV": {"clean": 4.87, "with_it": 4.62}, "d_band_centre_of_the_bonded_atoms_when_clean_eV": -1.44, "largest_move_of_a_slab_atom_Å": 0.15, "wavenumbers_cm-1": "73i 43 55 74 86 104 117 118 126 176 177 222 259 299 350 366 372 392 467 478 513 556 616 822 872 884 939 963 972 987 1134 1176 1305 1314 1327 1372 1376 1407 1412 1417 1541 2705 2727 2941 2989 3041 3052 3059", "structure_Å": "Ru1 0.00 0.00 0.65; C2 -3.43 4.22 2.67; H3 -3.72 4.32 3.73; H4 -2.43 4.65 2.53; H5 -4.20 4.81 2.11; C6 -3.42 2.75 2.28; O7 -2.37 2.08 2.40; C8 -4.72 2.16 1.88; H9 -5.57 2.83 2.01; C10 -5.04 0.77 2.02; C11 -6.42 0.36 2.42; H12 -6.97 1.16 2.93; H13 -6.98 0.09 1.49; H14 -6.38 -0.55 3.02; O15 -4.21 -0.18 1.78; O16 1.86 0.21 1.35; Ru(s) 0.97 0.11 -1.68; Ru(s) -1.46 1.29 -0.85; Ru(s) -1.16 -1.59 -0.81; Ru(s) 2.25 1.69 0.07; Ru(s) 2.55 -1.16 0.07; Ru(s) -3.70 2.34 -0.10; Ru(s) -3.36 -0.35 -0.06"}}, "run_times": ["a search for a fragment's poses with the learned potential PET-MAD (96 atoms): 899 s on 16 vCPUs (AMD EPYC).", "a search for a step's saddles with the learned potential PET-MAD (96 atoms): 1,755 s on 16 vCPUs (Intel Xeon).", "rev-vdW-DF2 search for a saddle and its ends in our DFT code, with the learned potential PET-MAD choosing the steps, 2 runs (96 atoms): 1,165 to 3,708 s each on 16 vCPUs (AMD EPYC).", "rev-vdW-DF2 relaxation of a slab in our DFT code (80 atoms): 45 s on 16 vCPUs (AMD EPYC).", "rev-vdW-DF2 single point on a slab in our DFT code, with a search for lower electronic states, 3 runs (80 to 96 atoms): 31 to 644 s each on 16 vCPUs (AMD EPYC).", "r²SCAN+rVV10 single point on a slab in our DFT code, with a search for lower electronic states, 2 runs (80 to 96 atoms): 170 to 439 s each on 16 vCPUs (AMD EPYC, Intel Xeon).", "optB88-vdW single point on a slab in our DFT code, with a search for lower electronic states, 2 runs (80 to 96 atoms): 45 to 198 s each on 16 vCPUs (AMD EPYC, Intel Xeon).", "RPBE single point on a slab in our DFT code, with a search for lower electronic states, 2 runs (80 to 96 atoms): 39 to 55 s each on 16 vCPUs (AMD EPYC).", "searches for saddles and their ends with a learned potential, and not DFT (96 atoms): 37 s on one shared H100.", "rev-vdW-DF2 force constants of an adsorbate by finite differences in our DFT code, 3 runs (96 atoms): 1,057 to 1,725 s each on 16 vCPUs (Intel Xeon)."]}